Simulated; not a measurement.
{"formula": "AgScSe2", "space_group": "P-3m1", "property": "point defect", "of": {"defect": "Ag on Sc's site"}, "method": {"name": "r²SCAN supercell at one k-point, searched from several starting structures in PBEsol, corrected for its size, and set against HSE06's band edges", "program": "VASP 6.6.1, with our DFT code for the band edges and the permittivity, and pydefect 0.10.1 for the correction"}, "notes": ["Charges from 0 to −4 were calculated, in a supercell of 48 atoms whose images lie 10.2 Å apart. There, at one mean-value k-point, away from Γ, VASP relaxed 19 defect structures with PBEsol, and then, with r²SCAN, the best at each charge that the defect held. A relaxation stops, often at its first step in the second functional, once it is predicted to gain under 4 meV more in the first or 8 meV in the second, and that gain is counted. One that runs out of steps may have up to 50 meV left. The size correction (after Kumagai and Oba) uses a static permittivity of 16 to 27 by axis.", "Each charge's spin was chosen at a k-point that splits degenerate levels, and in PBEsol unless another came close there, so a higher one may be the true one. Only the nearest neighbours are listed, so longer bonds may be left out.", "The remaining notes are on the crystal's structure and ground state.", "r²SCAN puts Cu's and Ag's filled d levels too high, so such a compound's gap is typically 0.6 to 1.1 eV too narrow, and can close."], "caution": "Some of these results are doubtful; see the notes after them.", "structure": {"cell": {"a": 3.896, "c": 6.627}, "sites": [["Ag", "1a", 0, 0, 0], ["Sc", "1b", 0, 0, 0.5], ["Se", "2d", "1/3", "2/3", 0.2683]], "relaxed_in": "r²SCAN", "starting_structure": "a calculated one from the Materials Project"}, "values": {"host_band_gap_eV": 1.52, "stable_charges": [0, -2], "further_charges_may_be_stable": true, "transition_levels": [{"charges": "0/-2", "above_valence_band_eV": 0.19, "below_conduction_band_eV": 1.33}], "formation_energy_with_fermi_level_at_valence_band_top_eV": {"0": 1.24, "-1": 1.43, "-2": 1.61}, "formation_energy_with_fermi_level_in_mid_gap_eV": 0.09, "growth_for_these_energies": {"favours_the_defect": "most", "chemical_potentials_from_elements_at_0_K_eV": {"Ag": -0.18, "Sc": -4.86}, "in_equilibrium_with": ["solid Ag₂Se from the Materials Project", "solid AgSe₂ (structure by analogy)"]}, "opposite_growth": {"chemical_potentials_from_elements_at_0_K_eV": {"Ag": 0.0, "Sc": -4.33}, "in_equilibrium_with": ["elemental Ag", "solid Sc₂Se₃ from the Materials Project"], "adds_to_formation_energy_eV": 0.36}, "unpaired_electrons": {"0": 2, "-2": 0}}, "ground_state": {"method": "r²SCAN", "program": "our DFT code", "energy_above_hull_meV_per_atom": 0, "magnetic_order": "none"}, "notes_on_the_results": {"notes": ["Aligned by the mean electrostatic potential, HSE06's valence-band top lies 0.27 eV below r²SCAN's, and its conduction-band bottom 0.26 eV above r²SCAN's, whose gap is 0.98 eV with the supercell's settings. Unless it is said below, a deep level stays put while those edges move, so its depth changes by that edge's shift.", "The level (0/−2) takes more than one electron at once, but there the charge −1 lies 0.00 eV higher, so near that a negative U isn't shown. At a charge of 0 the hole has a wide orbital made of the band's own states, so that hole's energy is counted from the valence-band top, and moves with it from r²SCAN to HSE06.", "At a charge of −2, it has 6 Se at 2.68 to 3.12 Å and 2 Ag at 3.02 to 3.32 Å, where Sc had 6 Se at 2.72 Å and 2 Ag at 3.31 Å, and lies 0.5 Å off the site. At a charge of 0, with two unpaired electrons and 59% of the atoms' spin on one Ag and six Se, it has 6 Se at 2.77 to 2.81 Å and 2 Ag at 3.20 Å, where Sc had 6 Se at 2.72 Å and 2 Ag at 3.31 Å.", "The following capture's numbers are only for information, and aren't settled, since a carrier has a wide orbital, which so small a cell confines. At a charge of 0 the defect can capture an electron from the conduction-band bottom, which frees 1.33 eV. The atoms then move, by 3.3 amu^½ Å in mass-weighted distance, and give 0.16 eV to phonons, so the emission peaks at 1.17 eV. Of that relaxation, 0.10 eV is the correction for the cell's size, mostly for the ions' polarisation beyond it. The motion and its forces are only those within the cell. They relax too little within the cell for the phonons' energy to be told from noise, but by a classical estimate the band is 0.22 eV wide at half its height at 300 K. As it came, that energy is 20 meV, for a Huang–Rhys factor of 7.9, which is only for information. The two states' parabolas cross 2.1 eV up, which is the classical barrier to capture without light. Any error in HSE06's gap passes into these energies. This capture is at the level (0/−1), 0.19 eV above the valence-band top and 1.33 eV below the conduction-band bottom. That isn't among the levels above, since the state at a charge of −1 misses being stable by 0.00 eV where it comes nearest. In that state, with one unpaired electron and 58% of the atoms' spin on one Ag and four Se, it has 6 Se at 2.76 to 2.99 Å and 2 Ag at 3.15 to 3.20 Å, where Sc had 6 Se at 2.72 Å and 2 Ag at 3.31 Å.", "Where Ag has a partly filled d or f shell, its levels are less sure, since r²SCAN misplaces such a shell. No run was made at a positive charge, since the search stops where PBEsol shows no level of the defect's own for more holes, so such a state isn't ruled out.", "With the Fermi level less than 0.71 eV below the conduction-band bottom its energy is below zero, so it would form until it had pushed the Fermi level back."], "on_the_method": {"known_error": "This sort of defect wasn't checked systematically, but donors' levels deeper than 0.1 eV were 0.4 eV from measured ones on average, and anion vacancies' 0.6 eV; formation energies were 0.5 eV off for Schottky and Frenkel pairs, nearly all in halides, and a like calculation of neutral oxygen vacancies was 0.8 eV off."}}, "run_times": {"this_property": ["Our DFT code, r²SCAN single point (4 atoms, 144 k-points): 5 s on 4 vCPUs (AMD EPYC).", "Our DFT code, HSE06 single point with band energies (4 atoms, 196 k-points, bands at 3 k-points): 34 s on 16 vCPUs (AMD EPYC).", "Our DFT code, r²SCAN single point with band energies (4 atoms, 243 k-points, bands at 4 k-points): 5 s on 4 vCPUs (AMD EPYC).", "Our DFT code, r²SCAN DFPT Γ-point phonons, permittivity and Born charges with their ground state (4 atoms, 196 k-points, 405-point k-mesh for the density and further k-points of its own for the field's response): 72 s on 4 vCPUs (AMD EPYC).", "pydefect, finite-size charge corrections, 19 runs: 2 to 4 s each on 4 vCPUs (AMD EPYC), summing to 50 s.", "Its runs, timed or not, include those on the perfect crystal, and any on an element, but not those behind its hull of competing phases."]}}